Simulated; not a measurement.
{"formula": "Cm2OS2", "space_group": "P2_1/c", "property": "altermagnetism and spin splitting", "method": {"name": "r²SCAN", "program": "dft", "known_error": "Its classing of a given order agreed with a second analysis for all 137 antiferromagnets in our tests, and r²SCAN overstated the largest splitting by 40% in the one metal that we set against photoemission (Yang et al., arXiv:2405.12575)."}, "notes": ["These values belong to the calculated collinear order, which may well not be the real one, and another order would have others.", "The remaining notes are on the crystal's structure and ground state.", "Nearly all the compounds of Cm from which the hull is built are copies of like elements' compounds, so a missing competing phase is likelier than usual.", "The gap in r²SCAN is typically 20 to 30% too narrow, by our tests.", "With spin–orbit coupling a gap in r²SCAN is usually too narrow, so it needn't be nearer the real one than the gap without.", "r²SCAN can choose the wrong magnetic order, or give one to a crystal that really has none."], "caution": "Some of these results are doubtful; see the notes after them.", "values": {"is_altermagnet": true, "largest_spin_moment_within_a_sphere_μB": 6.36, "wave_type": "d", "mean_splitting_in_the_top_1_eV_of_filled_states_eV": 0.03, "mean_splitting_in_the_bottom_1_eV_of_empty_states_eV": 0.013, "largest_splitting_in_those_filled_states_eV": 0.145, "is_clearly_below_other_sorts_of_order": false, "best_other_order_less_best_altermagnet_meV_per_magnetic_atom": null}, "structure": {"cell": {"a": 8.441, "b": 7.119, "c": 6.997, "beta": 98.77}, "sites": [["Cm", "4e", 0.0812, 0.1362, 0.3136], ["Cm", "4e", 0.3626, 0.5553, 0.2498], ["O", "4e", 0.1176, 0.0863, 0.6488], ["S", "4e", 0.1764, 0.6441, 0.5662], ["S", "4e", 0.4215, 0.2237, 0.4709]], "relaxed_in": "r²SCAN", "starting_structure": "a guess, made by putting other elements into another crystal's structure, with its cell estimated from like compounds, by learned potentials and a fit to DFT's volumes"}, "ground_state": {"method": "r²SCAN", "program": "dft", "energy_above_hull_meV_per_atom": 7, "magnetic_order": "antiferromagnetic"}, "notes_on_the_results": {"notes": ["In the calculated order, spins are parallel out to 3.68 Å, and opposed in all of the Cm1–Cm2 pairs at 3.75 Å and in all at 3.82 Å. An element's sites are numbered as they come in the structure. The real crystal's pattern can be another.", "It is an altermagnet, of d-wave type. No translation or inversion takes one spin's atoms to the other's, but a twofold screw rotation does. So the two spins' bands are split, with a sign that changes across two surfaces through Γ. Of the orders that were searched, the best that isn't an altermagnet came out no higher than it. That compares the best order of each sort on the structure and k-points of the search's rougher runs, and so leaves out what each gains by relaxing. An order that alternates from cell to cell is no altermagnet. For each of the 7 distinct ways to double the cell, the one that is most like this order was also run, with no atom moved from this order's own relaxed structure. The lowest of those, which alternates across the (110) planes, lies within 0.5 meV per Cm of it, which is too close to rank.", "The splittings leave out spin–orbit coupling, and are between each band and the same band of the other spin at its k-point. A mean splitting is over a mesh of 251 k-points that is skewed to keep off the planes where symmetry allows no splitting. The largest splitting found in the top 1 eV of the filled states is 0.15 eV, between −0.76 and −0.61 eV from the valence top, at a point near k = (0.5, 0.38, −0.17). Bands are paired in order of energy, which understates a splitting where they cross. Here k is in the reciprocal axes of the conventional cell."]}, "run_times": {"this_property": ["r²SCAN single point with band energies (20 atoms, 112 k-points, bands at 125 k-points, spin-polarised): 3.1 min on 16 vCPUs (Intel Xeon).", "r²SCAN single point, 8 runs (spin-polarised): from 42 s to 3.3 min (both of those: 40 atoms, 32 k-points) on 16 vCPUs, summing to 14 min.", "Together these used 4.5 vCPU-hours."]}}